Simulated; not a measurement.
{"formula": "Rb2CaCeO4", "space_group": "P2/m", "property": "refractive index and optical absorption", "method": {"name": "r²SCAN by independent particles, moved to HSE06's gap, without excitons, local fields, phonons or spin–orbit coupling", "program": "dft", "known_error": "In our tests on 54 crystals with direct gaps over 1.2 eV, it missed the refractive index measured below the gap by 3% on average, while Abbe numbers were about a quarter too high, and absorption near the edge was often only half the measured."}, "notes": ["r²SCAN misplaces the f levels of Ce, so the transitions from or to them are unreliable.", "The onsets share the error of HSE06's gap. In our three tests on gaps that end in an empty f level, HSE06 without spin–orbit coupling lay 0 to 1.1 eV above the measured optical gap.", "The remaining notes are on the crystal's structure and ground state.", "The gap in r²SCAN is typically 20 to 30% too narrow, by our tests."], "caution": "Some of these results are doubtful; see the notes after them.", "values": {"refractive_index_at_long_wavelengths": 1.85, "electronic_permittivity": 3.43, "refractive_index_at_589_nm": 1.89, "refractive_index_at_589_nm_by_polarisation": {"at 39° from c": 1.81, "along b": 1.9, "at 21° from a": 1.96}, "birefringence_at_long_wavelengths": 0.134, "birefringence_at_589_nm": 0.15, "abbe_number": 30, "onset_of_direct_absorption_at_1_per_μm_eV": 4.3, "onset_above_band_gap_eV": 0.24, "onset_of_direct_absorption_at_10_per_μm_eV": 4.72, "direct_absorption_at_589_nm_per_μm": 0, "efficiency_of_an_ideal_solar_cell_0.5_μm_thick_by_direct_absorption_percent": 0.0}, "structure": {"cell": {"a": 6.07, "b": 3.595, "c": 6.788, "beta": 107.36}, "sites": [["Rb", "1a", 0, 0, 0], ["Rb", "1e", 0.5, 0.5, 0], ["Ca", "1f", 0, 0.5, 0.5], ["Ce", "1g", 0.5, 0, 0.5], ["O", "2m", 0.2483, 0, 0.6757], ["O", "2n", 0.285, 0.5, 0.3197]], "relaxed_in": "r²SCAN", "starting_structure": "a calculated one from the Alexandria database"}, "ground_state": {"method": "r²SCAN", "program": "dft", "energy_above_hull_meV_per_atom": 0, "magnetic_order": "none"}, "notes_on_the_results": {"notes": ["Every transition is moved up by 1.59 eV, which makes the least direct gap 4.09 eV, as in HSE06. The band gap in HSE06 is 4.06 eV, and without phonons nothing is absorbed between the two.", "The transition across r²SCAN's least direct gap, at Γ, is forbidden or nearly so: its Kane energy 2|p|²/m is under 0.01 eV. The first transition at that point whose mean Kane energy is 1 eV or more lies 2.58 eV higher.", "Some polarisation reaches 1 per μm at 4.17 eV, and at 4.50 eV all of them do, a spread of 0.33 eV. The first polarisation lies at 5° from a and the last at 30° from c, 82° apart.", "Up to 11 eV, the mean ε₂, smoothed by 0.1 eV, has peaks of 2.2 at 5.5 eV, 3.0 at 6.3 eV and 4.3 at 10.5 eV.", "Spin–orbit coupling, which is left out, narrows the band gap by 0.08 eV, and may move the onsets by as much."]}, "run_times": {"this_property": ["HSE06 single point with band energies (8 atoms, 72 k-points, bands at 5 k-points): 58 s on 16 vCPUs (AMD EPYC).", "r²SCAN single point with independent-particle optics (8 atoms, 120 k-points, 60-point k-mesh for the optics, 78 bands, k·p interpolation between the k-points): 45 s on 4 vCPUs (AMD EPYC).", "r²SCAN single point with independent-particle optics (8 atoms, 120 k-points, 1 k-point for the optics, 30 empty bands): 19 s on 4 vCPUs (AMD EPYC).", "Together these used 20 vCPU-minutes."]}}